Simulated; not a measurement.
{"formula": "Y8PtSb3Te4", "space_group": "R-3m", "property": "Bader charges", "method": {"name": "r²SCAN+rVV10, with Bader's analysis of the density", "program": "our DFT code", "known_error": "In our tests on over 100 crystals, our DFT code's and VASP's mean charges of an element differed by 0.01 e in the median, and by about 0.3 e at most, in perchlorates, where our DFT code's match a calculation with all the electrons."}, "notes": ["Sites are numbered by element in the order of the structure's list, and are given only where an element's atoms differ by 0.05 e or more.", "A Bader charge is not an oxidation state: in a salt it's usually smaller, and in an alloy it also counts how the atoms share the space.", "Our own script averages the atoms' charges, and gives any maximum of the density on a bond between two like atoms of a non-metal or metalloid to those atoms.", "Electrons between the atoms, as in an electride, count as an atom's unless the density has a maximum there.", "The values leave out spin–orbit coupling."], "caution": "The crystal's structure or ground state is in some doubt; see the notes after the results.", "structure": {"cell": {"a": 8.663, "c": 21.413}, "sites": [["Y", "6c", 0, 0, 0.254], ["Y", "18h", 0.1562, 0.8438, 0.0753], ["Pt", "3a", 0, 0, 0], ["Sb", "9e", 0.5, 0, 0], ["Te", "3b", 0, 0, 0.5], ["Te", "9d", 0.5, 0, 0.5]], "relaxed_in": "r²SCAN+rVV10", "starting_structure": "a calculated one from the Alexandria database"}, "values": {"mean_charges_e": {"Y": 1.73, "Pt": -2.57, "Sb": -1.83, "Te": -1.44}, "charges_of_unlike_sites_e": {"Te1": -1.38, "Te2": -1.47}, "mean_basin_volumes_Å3": {"Y": 16.8, "Pt": 38.3, "Sb": 41.3, "Te": 41.9}}, "ground_state": {"method": "r²SCAN+rVV10", "program": "our DFT code", "energy_above_hull_meV_per_atom": 37, "magnetic_order": "ferromagnetic", "kind_of_order_is_decided_in_this_method": false}, "notes_on_the_results": {"notes": ["The remaining notes are on the crystal's structure and ground state.", "The magnetic order is undecided, since a rougher run with opposed spins, which are slight within the atomic spheres, ended near or below parallel spins and wasn't followed up. DFT often gives a metal weak moments that the real one lacks, so this one's may not be real.", "Spin–orbit coupling takes the ground state's density of states at the Fermi level from 0.36 to 0.48 per eV per atom."]}, "run_times": {"this_property": ["Our DFT code, r²SCAN+rVV10 single point with Bader charges (16 atoms, 8×8×8 k-mesh, spin-polarised): 2.0 min on 16 vCPUs (Intel Xeon)."]}}